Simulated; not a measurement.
{"formula": "Ag3CrO4Cl", "space_group": "P4/nmm", "property": "lattice thermal conductivity", "of": {"temperature_K": 300}, "method": {"name": "harmonic phonons by finite displacements in r²SCAN", "program": "Our DFT code for the forces and phonopy 4.13 for the interpolation, with our own scripts for the force constants and sums", "known_error": "In our tests of r²SCAN, 11 of 136 crystals with a measured structure had an imaginary mode, and in 7 crystals whose lowest mode was at 20i to 73i cm⁻¹, VASP's lay within 9 cm⁻¹ of it."}, "notes": ["The remaining notes are on the crystal's structure and ground state.", "The gap in r²SCAN is typically 20 to 30% too narrow, by our tests."], "caution": "Some of these results are doubtful; see the notes after them.", "structure": {"origin_choice": 2, "cell": {"a": 7.356, "c": 5.266}, "sites": [["Ag", "2c", 0.25, 0.25, 0.383], ["Ag", "4d", 0, 0, 0], ["Cr", "2b", 0.75, 0.25, 0.5], ["Cl", "2c", 0.25, 0.25, 0.8615], ["O", "8i", 0.25, 0.5691, 0.3123]], "relaxed_in": "r²SCAN", "starting_structure": "a measured one from the Crystallography Open Database"}, "values": {"conductivity_W_per_m_K": null}, "ground_state": {"method": "r²SCAN", "program": "our DFT code", "energy_above_hull_meV_per_atom": 4, "magnetic_order": "none"}, "notes_on_the_results": {"notes": ["No conductivity was calculated, since the Boltzmann equation needs every phonon to be real.", "There are imaginary modes at 1 of the 6 wavevectors that were calculated. The lowest calculated mode is 51i cm⁻¹ at Γ. It has 100% of its kinetic energy on O, and moves the atoms mostly perpendicular to c. O moves furthest. So the crystal would distort at 0 K, unless zero-point motion prevents it. Heat can make such a structure stable, which harmonic phonons can't show."]}, "run_times": {"this_property": ["Our DFT code, r²SCAN single point (18 atoms, 128 k-points): 20 s on 4 vCPUs (AMD EPYC).", "Our DFT code, r²SCAN single point, 45 runs: from 15 s (18 atoms, 128 k-points) to 82 s (36 atoms, 64 k-points) on 16 vCPUs (AMD EPYC), summing to 29 min.", "Our DFT code, r²SCAN DFPT permittivity and Born charges with their ground state (18 atoms, 48 k-points, further k-points of its own for the field's response): 15 s on 16 vCPUs (AMD EPYC).", "phonopy, phonon spectrum and thermal properties from given force constants (18 atoms): 3 s on 4 vCPUs (AMD EPYC).", "phonopy, phonon density of states from given force constants (18 atoms): 2 s on 4 vCPUs (AMD EPYC).", "Together these used 7.8 vCPU-hours."]}}